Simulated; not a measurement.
{"formula": "Na3PaPu3Te8", "space_group": "R-3m", "property": "magnetic ground state among collinear orders", "method": {"name": "r²SCAN+rVV10", "program": "dft", "known_error": "On compounds of Ce, Yb and the actinides in our tests, it told rightly whether a magnet has a net moment or is an antiferromagnet in 29 of 41, and gave moments to 30 of 43 that have no magnetic order."}, "notes": ["The moments are spins alone, and a site's is that within a sphere whose radius is about 0.4 of its atom's shortest bond.", "A label such as Te1 counts that element's sites, in the structure's order.", "The values with spin–orbit coupling rest on a further run, with no atom moved and the spins started along c. All the others leave it out. A small change in an actinide's spin doesn't show that the coupling matters little.", "Few compounds of Pa have been made, so a missing competing phase is likelier than usual.", "A partly filled 5f shell has several states in r²SCAN, and a calculation can end in one that is up to 0.1 eV per atom above the lowest, with another gap and another ranking of the magnetic orders.", "The moments on protactinium and plutonium are the spins alone, without the orbital moment, which opposes the spin and is usually as large or larger. The real moments on protactinium and plutonium, and their order, may be quite different, or they may vanish. With five 5f electrons plutonium's real moment is about 1 μB at most, and with six it is zero, so a larger spin here doesn't mean a larger real moment."], "caution": "Some of these results are doubtful; see the notes after them.", "structure": {"cell": {"a": 8.992, "c": 22.039}, "sites": [["Na", "9d", 0.5, 0, 0.5], ["Pa", "3a", 0, 0, 0], ["Pu", "9e", 0.5, 0, 0], ["Te", "6c", 0, 0, 0.2536], ["Te", "18h", 0.1643, 0.8357, 0.0792]], "relaxed_in": "r²SCAN+rVV10", "starting_structure": "a calculated one from the Alexandria database"}, "values": {"magnetic_order": "antiferromagnetic", "kind_of_order_is_decided_in_this_method": false, "net_moment_μB_per_formula_unit": 0.0, "site_moments_μB": {"Pa": [1.01, -1.01], "Pu": [4.98, -4.98], "Te1": [0.09, -0.09], "Te2": [0.07, -0.07]}, "with_spin_orbit": {"sizes_of_spin_moments_μB": {"Pa": 0.92, "Pu": 4.79}}, "without_it_on_the_same_k_points": {"sizes_of_spin_moments_μB": {"Pa": 1.01, "Pu": 4.98}}, "list_of_orders": [{"order": "the ground state's order (spins opposed in none of the Pa–Pu pairs at 4.50 Å and all at 7.79 Å)", "energy_meV_per_magnetic_atom": -0.3}, {"order": "parallel spins", "energy_meV_per_magnetic_atom": 0}, {"order": "spins opposed in 1/3 of the Pa–Pu pairs at 4.50 Å and 1/6 at 7.79 Å", "energy_meV_per_magnetic_atom": 7.7}, {"order": "spins opposed in 1/3 of the Pa–Pu pairs at 4.50 Å and 1/3 at 7.79 Å", "energy_meV_per_magnetic_atom": 7.8}]}, "ground_state": {"method": "r²SCAN+rVV10", "program": "dft", "energy_above_hull_meV_per_atom": 9}, "notes_on_the_results": {"notes": ["By their coarse meshes of k-points, the list's energies can be several meV off.", "The magnetic order is undecided, since the lowest states are too close to rank with confidence. One of them has a net moment of 16.0 μB per formula unit, and the values are for another. Spins are parallel out to 4.50 Å, and opposed in half of the Pa–Pu pairs at 7.79 Å and in half of the Pu–Pu pairs at 7.79 Å. The spins form alternating (001) layers, 7.3 Å apart.", "This is the lowest state found from 12 collinear starts. The list's distances and energies, per Pa or Pu atom, are from rougher runs with fewer k-points, on the structure relaxed from parallel spins. With the full k-points, and relaxed only where that promised a gain, this state lies 0.3 meV per Pa or Pu atom below parallel spins. Relaxing this order promised next to no gain, so its structure is the one to which the parallel start relaxed. The list leaves out further states, from +13.8 up.", "The ground state's band edges weren't searched for again with spin–orbit coupling, so its gap with that may be too wide.", "In r²SCAN+rVV10, a gap as narrow as this crystal's is often half the real one, or less."]}}